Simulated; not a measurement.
{"formula": "CaSe", "space_group": "Fm-3m", "property": "band gap under pressure", "method": {"name": "r²SCAN+rVV10, from cells of slightly less and more volume with the shape and atoms relaxed, at 0 K", "program": "dft", "known_error": "In our tests of r²SCAN on nine mostly stiff crystals without moments, the gap's dE/d ln V was on average 1.0 eV from the measured one and its dE/dP 7 meV per GPa, though a soft crystal's error per GPa can be many times that."}, "notes": ["The remaining notes are on the crystal's structure and ground state.", "The gap in r²SCAN+rVV10 is typically 20 to 30% too narrow, by our tests."], "values": {"gap_slope_with_pressure_meV_per_GPa": -44.8, "gap_slope_with_log_volume_eV": 2.41, "least_direct_gap_slope_with_log_volume_eV": 1.45, "hydrostatic_bulk_modulus_GPa": 53.8}, "measured": ["The measured bulk modulus is 51 GPa (quoted by Rakesh Roshan et al., arXiv:2110.13857, 2021).", "Crystals usually soften as they warm, so a modulus that is measured at room temperature tends to lie below the true one at 0 K.", "Measured: bulk modulus 51 GPa.", "Measured: bulk modulus 51 GPa (equation of state).", "Measured: bulk modulus 49 GPa (rock-salt)."], "structure": {"cell": {"a": 5.909}, "sites": [["Ca", "4a", 0, 0, 0], ["Se", "4b", 0.5, 0.5, 0.5]], "relaxed_in": "r²SCAN+rVV10", "starting_structure": "a measured one from the Crystallography Open Database"}, "ground_state": {"method": "r²SCAN+rVV10", "program": "dft", "energy_above_hull_meV_per_atom": 0, "band_gap_eV": 2.45, "magnetic_order": "none"}, "notes_on_the_results": {"notes": ["With 2% less and more volume (steps of 0.02 in ln V), and the shape and atoms relaxed, the pressure changes by +1.12 and −1.03 GPa, which is a bulk modulus of 53.8 GPa.", "The r²SCAN+rVV10 gap changes by −50 meV when squeezed and by +47 meV when stretched, so dE/d ln V is 2.41 eV and dE/dP is −44.8 meV per GPa.", "The least direct gap changes by −30 meV when squeezed and by +28 meV when stretched, so its dE/d ln V is 1.45 eV and its dE/dP is −26.9 meV per GPa."]}, "run_times": {"this_property": ["r²SCAN+rVV10 relaxation in a fixed cell, 3 runs (2 atoms, 9×9×9 k-mesh, 1 step): 3 to 4 s each on 4 vCPUs, summing to 10 s.", "r²SCAN+rVV10 single point with band energies, 3 runs (2 atoms, 6×6×6 k-mesh, bands at 33 k-points): 1 to 2 s each on 4 vCPUs (AMD EPYC), summing to 4 s.", "Together these used 56 vCPU-seconds."]}}